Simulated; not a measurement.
{"material": "amorphous Si₆₀Al₂₉Zn₁₁ oxide", "family": "silicate glasses and oxynitrides", "design": {"base": "Si", "second": "Al", "second_percent": 29, "third": "Zn", "third_percent": 11, "fourth": null, "fourth_percent": 0, "nitrogen": 0}, "nominal_atomic_percent": {"Al": 10.56, "O": 63.57, "Si": 21.86, "Zn": 4.01}, "method": "The learned potential PET-MAD-S 1.6 cooled 6 melts of about 99 atoms (starting temperature 3900 to 4300 K) at 85 to 94 K/ps, with its pressure corrected to DFT's, to 45% of their starting temperature, and then to 300 K in a few ps. r²SCAN+rVV10 then relaxed each glass's atoms and volume at 0 K. Springs kept the hot anions from pairing. So fast a quench leaves more disorder than a real glass has, and the composition may really crystallise or unmix. VASP then calculated the cells in r²SCAN+rVV10 at one k-point, without spin. A cell counts as relaxed if no force is over 0.15 eV/Å. A learned potential proposes how the ions follow a strain or a field, and directions in which it slides are pinned. That can leave one cell's modulus a fifth too high. The moduli are Voigt's averages, an upper bound. Neighbours are counted within 1.32 times the cation's usual distance to its three nearest anions, and their means are over the cations. The mean bond length averages each kind of bond's median. The formation energy is from the elements' crystals and molecules, whose runs had their own cutoff and k-meshes, with no correction. The electrons' responses are plain r²SCAN's. The spectrum is of independent electrons on a finer mesh, with the empty bands raised by HSE06's shift. Tauc's line is fitted where α is 30,000 to 200,000 per cm, and no gap is given where it ends well below the cells' lowest transitions. The index is at 633 nm, from ε∞ in a finite field, with that spectrum's dispersion.", "check_against_measurements": {"summary": "Against measurements on dense films and bulk glasses of oxides and oxynitrides, this method's mean error, and its root-mean-square error in a change, were: density 1% low and 5% (45 cases); Young's modulus 18% low and 21% (29 cases); index 1% high and 3% (34 cases); dielectric constant κ 3% low and 37% (76 cases); Tauc gap 13% low and 23% (31 cases, and 1 with no value). Over amorphous materials of all sorts, they were 1% high and 2% for 50 bond lengths, and 1% high and 13% for 53 coordination numbers. No formation energy or thermal conductivity was compared.", "properties": {"density": {"bar": "met", "least_change_taken_as_resolved": "12%"}, "Young's modulus": {"bar": "missed, with an error in a change of 21% (23% among films), against a bar of 11% and 64% for predicting no change", "least_change_taken_as_resolved": "26%"}, "refractive index": {"bar": "missed, with an error in a change of 4.1% among films, against a bar of 3.5% and 19% for predicting no change", "least_change_taken_as_resolved": "7%"}, "dielectric constant κ": {"bar": "missed, with an error in a change of 37% (45% among films), against a bar of 15% and 90% for predicting no change", "least_change_taken_as_resolved": "57%"}, "Tauc gap": {"bar": "missed, with an error in a change of 23%, against a bar of 9% and 39% for predicting no change", "least_change_taken_as_resolved": "26%"}, "mean bond length": {"bar": "missed, with an error in a change of 2.7% among films, against a bar of 2% and 22% for predicting no change", "least_change_taken_as_resolved": "4%"}, "mean coordination number": {"bar": "missed, with an error in a change of 13% (15% among films), against a bar of 10% and 69% for predicting no change", "least_change_taken_as_resolved": "17%"}}}, "density_g_per_cm3": {"mean": 2.652, "standard_error": 0.061, "cells": 6}, "youngs_modulus_gpa": {"mean": 74.921, "standard_error": 1.366, "cells": 6}, "refractive_index": {"mean": 1.553, "standard_error": 0.015, "cells": 4}, "static_dielectric_constant": {"mean": 5.59, "standard_error": 0.305, "cells": 4}, "tauc_gap_ev": {"mean": 5.437, "standard_error": 0.051, "cells": 4}, "mean_coordination": {"mean": 4.028, "standard_error": 0.019, "cells": 6}, "mean_bond_length_angstrom": {"mean": 1.705, "standard_error": 0.003, "cells": 6}, "formation_energy_ev_per_atom": {"mean": -2.885, "standard_error": 0.007, "cells": 6}, "reuss_lower_bound_on_youngs_modulus_gpa": 64.823, "neighbours": {"Al": {"O": {"number": 4.129, "median_distance_angstrom": 1.768}}, "O": {"Al": {"number": 0.679, "median_distance_angstrom": 1.768}, "Si": {"number": 1.379, "median_distance_angstrom": 1.62}, "Zn": {"number": 0.249, "median_distance_angstrom": 2.006}}, "Si": {"O": {"number": 4.0, "median_distance_angstrom": 1.62}}, "Zn": {"O": {"number": 3.917, "median_distance_angstrom": 2.006}}}, "spectrum": {"note": "Near and below the gap it includes the defect states that so fast a quench leaves.", "photon_energy_ev": [4.4, 4.9, 5.4, 5.9, 6.4, 6.9, 7.4, 7.9, 8.4], "epsilon_2": [0.0, 0.0, 0.007, 0.041, 0.094, 0.206, 0.279, 0.402, 0.518]}, "notes_on_the_results": {"remarks": ["HSE06's highest filled and lowest empty levels at Γ, which may be a defect's, lie 5.50, 5.28, 5.22, 5.41 eV apart in the cells. It puts the six levels on each side of the gap 1.26 eV further apart, on average, than r²SCAN does.", "Tauc's line is fitted to the cells' mean r²SCAN spectrum of independent electrons, raised by that much, where α is 30,000 to 200,000 cm⁻¹. α first reaches 10,000 cm⁻¹ at 6.05 eV and 100,000 cm⁻¹ at 8.00 eV.", "The cells' own indices are 1.535, 1.595, 1.546, 1.534, and those cells' mean density is 2.689 g/cm³."]}, "run_times": ["melt and quench on the learned potential PET-MAD-S 1.6 (with VASP's single points, to correct its pressure), 6 runs (96 to 104 atoms): 3,369 to 7,773 s each on 4 vCPUs (AMD EPYC, Intel Xeon).", "r²SCAN+rVV10 relaxation in VASP, 6 runs (96 to 104 atoms): 525 to 1,371 s each on 16 vCPUs (AMD EPYC, Intel Xeon).", "r²SCAN response to a field in VASP, 4 runs (96 to 104 atoms): 1,033 to 1,307 s each on 16 vCPUs (AMD EPYC).", "r²SCAN response to a field in VASP (again, by damped steps, as the Born charges had missed their sum rule), 3 runs (96 to 104 atoms): 1,748 to 2,086 s each on 16 vCPUs (AMD EPYC).", "r²SCAN+rVV10 force constants in VASP, 4 runs (96 to 104 atoms): 772 to 1,143 s each on 16 vCPUs (AMD EPYC).", "r²SCAN+rVV10 elastic constants in VASP, 6 runs (96 to 104 atoms): 1,312 to 1,865 s each on 16 vCPUs (AMD EPYC, Intel Xeon).", "HSE06 levels in VASP, 4 runs (96 to 104 atoms): 100 to 206 s each on 16 vCPUs (AMD EPYC, Intel Xeon).", "r²SCAN optical spectrum in VASP, 4 runs (96 to 104 atoms): 429 to 729 s each on 16 vCPUs (AMD EPYC)."]}